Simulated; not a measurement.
{"formula": "Ba3Bi2(PO4)4", "space_group": "C2/c", "property": "point defect", "of": {"defect": "Ba vacancy", "site": ["Ba", "8f", 0.2166, 0.0622, 0.7744]}, "method": {"name": "r²SCAN supercell at one k-point, searched from several starting structures in PBEsol, corrected for its size, and set against HSE06's band edges", "program": "VASP 6.6.1, with our DFT code for the band edges and the permittivity, and pydefect 0.10.1 for the correction"}, "notes": ["The band edges are HSE06's, by our DFT code, 5.5 eV apart. Aligned by the mean electrostatic potential, HSE06's valence-band top lies 0.80 eV below r²SCAN's, and its conduction-band bottom 0.26 eV above r²SCAN's, whose gap is 4.48 eV with the supercell's settings. These values leave out spin–orbit coupling, which narrows the ground state's gap by 0.78 eV. Unless it is said below, a deep level stays put while those edges move, so its depth changes by that edge's shift.", "Only the nearest neighbours are listed, so longer bonds may be left out.", "The remaining notes are on the crystal's structure and ground state.", "With spin–orbit coupling a gap in r²SCAN is usually too narrow, so it needn't be nearer the real one than the gap without."], "caution": "Some of these results are doubtful; see the notes after them.", "structure": {"cell": {"a": 20.474, "b": 8.804, "c": 8.739, "beta": 109.99}, "sites": [["Ba", "4e", 0, 0.0548, 0.25], ["Ba", "8f", 0.2166, 0.0622, 0.7744], ["Bi", "8f", 0.0812, 0.4418, 0.6843], ["P", "8f", 0.1112, 0.2127, 0.9876], ["P", "8f", 0.1447, 0.3061, 0.4508], ["O", "8f", 0.0651, 0.319, 0.4031], ["O", "8f", 0.0737, 0.0889, 0.0467], ["O", "8f", 0.0795, 0.3736, -0.0034], ["O", "8f", 0.0949, 0.1934, 0.7987], ["O", "8f", 0.1695, 0.4263, 0.3517], ["O", "8f", 0.1733, 0.358, 0.6347], ["O", "8f", 0.1708, 0.1485, 0.4386], ["O", "8f", 0.1896, 0.2079, 0.0731]], "relaxed_in": "r²SCAN", "starting_structure": "a measured one from the Crystallography Open Database"}, "values": {"stable_charges": null, "transition_levels": null, "formation_energy_with_fermi_level_at_valence_band_top_eV": null, "formation_energy_with_fermi_level_in_mid_gap_eV": null}, "ground_state": {"method": "r²SCAN", "program": "our DFT code", "energy_above_hull_meV_per_atom": 0, "magnetic_order": "none"}, "notes_on_the_results": {"notes": ["Charges from +2 to −2 were calculated, in a supercell of 100 atoms whose images lie 11.1 Å apart. There, at one mean-value k-point, away from Γ, VASP relaxed 59 defect structures with PBEsol, and then, with r²SCAN, the best at each charge that the defect held. A relaxation stops, often at its first step in the second functional, once it is predicted to gain under 4 meV more in the first or 8 meV in the second, and that gain is counted. One that runs out of steps may have up to 50 meV left. The size correction (after Kumagai and Oba) uses a static permittivity of 9 to 26 by axis. Of two sites it is on the one that is lowest at a charge of −2, by 0.23 eV in PBEsol. Its other charges were started only there, and on another site its levels may differ.", "The defect's levels aren't settled, since at a charge of 0 a run didn't finish or didn't settle.", "The study goes on without counting those runs of the defect, so none of the numbers below is settled. As the Fermi level rises through the gap, the defect's charge goes from 0 to −1, then −2. (0/−1) isn't settled: it comes out 0.24 eV above the valence-band top and 5.29 eV below the conduction-band bottom, but would move towards the trapped hole's level by as much as that one is too deep. The crossing (0/−2) doesn't depend on that, and lies 1.05 eV above the valence-band top. (−1/−2) lies 1.85 eV above the valence-band top and 3.68 eV below the conduction-band bottom: its hole traps itself on a single O (one with 2 Ba and 1 P neighbours). That comes from the closed shell's own orbital, counted from the band edge, which avoids the self-interaction that spreads such a carrier. This level moves with that edge, so HSE06's shift is no part of its depth.", "At a charge of −2, its 10 nearest O (at first 2.70 to 3.21 Å away) move by up to 0.3 Å outwards. At a charge of 0, one O atom nearby moves 1.3 Å, and then has 1 O at 1.48 Å and 1 P at 1.67 Å, while 2 other O atoms move 0.7 to 0.8 Å. At a charge of −1 the defect has the trapped hole. 67% of its orbital is on one O, with 22% on another O nearby. The first O's bond to P, of 1.51 Å, lengthens by 0.05 Å, and its 2 bonds to Ba, of 2.69 to 3.02 Å, lengthen by between 0.23 and 0.26 Å. The O moves 0.24 Å relative to those neighbours.", "Formation energy, not settled: 1.62 eV with the Fermi level in mid-gap (5.07 eV at the valence-band top and −3.91 eV at the conduction-band bottom), under the conditions of growth that favour the defect most, with a chemical potential, counted from the element at 0 K, of −6.96 eV for Ba, in equilibrium with O₂ gas at 1000 K and 1 bar, solid BiPO₄ from the Materials Project and solid Ba₂P₂O₇ from the Materials Project. Under the conditions that favour it least, it costs 1.76 eV more. Where the energy is below zero, the defect would form until it had moved the Fermi level.", "At a charge of −1 the defect can capture an electron from the conduction-band bottom, which frees 3.68 eV. Its luminescence isn't settled, since its levels aren't, so these numbers are only for information. The atoms then move, by 4.5 amu^½ Å in mass-weighted distance, and give 1.37 eV to phonons, so the emission peaks at 2.31 eV. Of that relaxation, 0.37 eV is the correction for the cell's size, mostly for the ions' polarisation beyond it. The motion and its forces are only those within the cell. By the forces that set off that motion, the phonons' mean energy is 74 meV, and so the Huang–Rhys factor is 19. That makes the band 0.75 eV wide at half its height in the cold, and 0.79 eV at 300 K. The two states' parabolas cross 0.97 eV up, which is the classical barrier to capture without light. Any error in HSE06's gap passes into these energies.", "At a charge of +2, +1 and 0 at least one starting structure didn't settle, or rearranged the whole cell, and is left out. At a charge of 0 or above, the vacancy's holes can bond the anions around it in many ways. So further starting structures brought those anions together, or moved one towards the empty site. The most promising new structures, if any, were also relaxed in r²SCAN, and count where it finds them clearly lower. A still lower one isn't ruled out. At a charge of +1, r²SCAN's own state would be stable. It is left out, since this method can't put a further hole's energy on the same footing as the trapped first one's, so the defect may well turn positive.", "These further numbers aren't settled. A state at a charge of +1 isn't counted, since this method can't put a further, loosely held hole on the same footing as the trapped first one. If it is counted, then by r²SCAN's own states, at +2, +1, 0, −1 and −2, without the trapped one, (+1/−1) lies 0.84 eV above the valence-band top.", "The remaining notes are on the crystal's structure and ground state.", "The ground state's band edges weren't searched for again with spin–orbit coupling, so its gap with that may be too wide.", "Without spin–orbit coupling, a wide gap in r²SCAN of an oxide of Bi is typically within about 10% of the measured edge of absorption."], "on_the_method": {"known_error": "This sort of defect wasn't checked systematically, but donors' levels deeper than 0.1 eV were 0.4 eV from measured ones on average, and anion vacancies' 0.6 eV; formation energies were 0.5 eV off for Schottky and Frenkel pairs, nearly all in halides, and a like calculation of neutral oxygen vacancies was 0.8 eV off."}}, "run_times": {"this_property": ["Our DFT code, r²SCAN single point (50 atoms, 16 k-points): 9 s on 16 vCPUs (AMD EPYC).", "Our DFT code, HSE06 single point with band energies (50 atoms, 9 k-points, bands at 2 k-points): 3.1 min on 16 vCPUs (AMD EPYC).", "Our DFT code, r²SCAN single point with band energies (50 atoms, 32 k-points, bands at 4 k-points): 10 s on 16 vCPUs (AMD EPYC).", "Our DFT code, r²SCAN DFPT Γ-point phonons, permittivity and Born charges with their ground state (50 atoms, 16 k-points, further k-points of its own for the field's response): 2.1 min on 16 vCPUs (AMD EPYC).", "pydefect, finite-size charge corrections, 30 runs: 2 to 9 s each on 4 vCPUs, summing to 82 s.", "Its runs, timed or not, include those on the perfect crystal, and any on an element, but not those behind its hull of competing phases."]}}